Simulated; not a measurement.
{"fragment": "SiClCH3", "formula": "SiCH3Cl", "face": "C54-TiSi₂(131)", "about": "Part of a network of reactions for the thermal atomic layer deposition of TiSi2 on itself. The slab was cut from the crystal at rev-vdW-DF2's lattice (a = 4.805, b = 8.267, c = 8.541 Å), and is 7.5 Å thick, with its lowest 50% of atoms held and Si and Ti outermost. In rev-vdW-DF2 its surface energy is 10% above that of the lowest face that was tried, (111), at chemical potentials midway between those of the film's equilibria with its two neighbouring solids. In rev-vdW-DF2's tests of this slab with Cl, CO and an adatom, a finer k-mesh than the energies' moved an energy of adsorption by up to 0.01 eV (0.8%), a wider cell (where the site was the same) by 0.008 eV (0.5%), and more held layers by 0.01 eV (0.7%), where the percentages are of those energies' mean size. By rev-vdW-DF2's static energies this ending would take up more Si even at the film's Si-poor limit, so a lone fragment here binds to a face that would probably be partly covered. The film is taken to be this form of the crystal, though it may grow in another, or be amorphous.", "method": "Plane-wave PAW DFT. rev-vdW-DF2 made the structures and vibrations, from starts that learned potentials proposed, and r²SCAN+rVV10, optB88-vdW and RPBE are single points on those structures. optB88-vdW is close kin to rev-vdW-DF2, so their agreement shows little, and RPBE has no dispersion, so it binds large fragments too weakly. A star marks what is adsorbed. Each fragment is alone in its cell on a clean face, where a film that grows is crowded and rough. Energies are electronic, with no zero-point energy unless they say so. The slab is Ti24Si48, with its lowest 36 atoms held, in a cell of 1.11 nm² by 25 Å, with a dipole correction. Its k-mesh is 2×2 shifted for structures and 3×3 shifted for energies, which are extrapolated from a Gaussian smearing of 0.2 eV. Each energy had a search for lower electronic states. rev-vdW-DF2's also tested for a magnet, and the other methods have spin only where it found one. Free molecules and solids were relaxed in rev-vdW-DF2 too, in cells and meshes of their own, and each method has one cutoff for them and the slab. Atoms count as bonded within 1.22 times the sum of their covalent radii plus 0.1 Å, and hollows of different stacking aren't told apart. Wavenumbers are with the slab held still, so by the reduced mass the stretch of a bond to one of its atoms is too low, by up to about half where that atom is much the lighter.", "search": "The learned potential PET-MAD relaxed 112 starts, which were made by docking it at random sites. It then tried 64 changes to the lowest. Another learned potential relaxed 144 more starts. DFT relaxed 4 of the proposed structures.", "known_errors": ["Against 9 binding energies of H, O and small molecules on Ru, Rh and Ir, derived from measurements, the mean absolute error was 0.33 eV (29% of the mean size) in rev-vdW-DF2, 0.49 (43%) in r²SCAN+rVV10, 0.33 (29%) in optB88-vdW and 0.29 (25%) in RPBE. In rev-vdW-DF2, all of them were too strong. RPBE's error is mostly that of NH₃ and two alkanes, which it binds too weakly or not at all. In rev-vdW-DF2, 7 differences between them of over 0.2 eV (0.61 on average) were 25% off, and 100% had the right sign. So rev-vdW-DF2 missed our pass mark (0.2 eV and 25%, with differences under 50% off and 85% right in sign). Trends between faces are barely tested. No measured case had a halogen, a precursor or a large ligand, or was on Mo or a compound.", "A random 75 early fragments were searched again, about three times as hard and from another seed. In rev-vdW-DF2 that found a state over 0.1 eV lower (3% of a mean formation energy) in 6 of them, by at most 0.8 eV. The larger ones among them had had about 50 to 65 starts on PET-MAD, where later ones have 112."], "first_starts_that_became_something_else_on_PET-MAD": {"SiCH3* + Cl*": 69}, "formation_energy_eV": {"reaction": "CH4(g) + SiH4(g) + HCl(g) → SiClCH3* + 3 H2(g)", "rev-vdW-DF2": -1.83, "r²SCAN+rVV10": -1.8, "optB88-vdW": -1.81, "RPBE": -0.89, "range": "0.94 eV, 59% of their mean size (0.03 eV without RPBE)", "signs": "agree"}, "in_rev-vdW-DF2": {"bonded": "Si to 1 Si and 2 Ti; Cl to 1 Ti", "bonds_to_the_slab_Å": {"Si5–Ti(s)": [2.41, 3.07], "Si5–Si(s)": [2.45], "Cl6–Ti(s)": [2.39]}, "own_bonds_Å": {"C1–H2": 1.1, "C1–H3": 1.1, "C1–H4": 1.1, "C1–Si5": 1.88, "Si5–Cl6": 2.43}, "bader_charge_e": -0.45, "bader_charges_e": {"C1": -0.71, "H2": 0.04, "H3": 0.03, "H4": 0.03, "Si5": 0.83, "Cl6": -0.66}, "work_function_eV": {"clean": 4.38, "with_it": 4.21}, "d_band_centre_of_the_bonded_atoms_when_clean_eV": 1.09, "largest_move_of_a_slab_atom_Å": 0.14, "wavenumbers_cm-1": "55 57 70 149 157 176 194 240 287 681 734 761 1214 1387 1394 2940 3019 3034", "poses_and_their_eV_above_it_on_the_structures_mesh": [["Si to 1 Si and 2 Ti; Cl to 1 Ti", 0.0], ["Si to 1 Si and 1 Ti; Cl to 1 Ti", 0.06], ["Si to 2 Si and 2 Ti; Cl to 1 Ti", 0.33], ["Si to 2 Si and 1 Ti; Cl to 1 Ti", 0.53]], "structure_Å": "C1 0.00 0.00 3.31; H2 0.57 0.88 3.64; H3 0.69 -0.85 3.20; H4 -0.76 -0.24 4.07; Si5 -0.83 0.28 1.64; Cl6 -1.95 2.30 2.42; Ti(s) -1.17 -0.41 -0.64; Ti(s) -2.11 2.57 0.05; Si(s) 0.56 1.41 -0.04"}, "run_times": ["a search for a fragment's poses with the learned potential PET-MAD (78 atoms): 627 s on 16 vCPUs (Intel Xeon).", "relaxations with a learned potential, and not DFT (78 atoms): 29 s on one shared H100.", "rev-vdW-DF2 relaxation of a slab, 5 runs (72 to 78 atoms): 31 to 233 s each on 16 vCPUs (AMD EPYC, Intel Xeon).", "rev-vdW-DF2 single point on a slab, with a search for lower electronic states, 4 runs (72 to 78 atoms): 14 to 437 s each on 16 vCPUs (AMD EPYC, Intel Xeon).", "r²SCAN+rVV10 single point on a slab, with a search for lower electronic states, 2 runs (72 to 78 atoms): 104 to 142 s each on 16 vCPUs (AMD EPYC, Intel Xeon).", "optB88-vdW single point on a slab, with a search for lower electronic states, 2 runs (72 to 78 atoms): 31 to 41 s each on 16 vCPUs (AMD EPYC).", "RPBE single point on a slab, with a search for lower electronic states, 2 runs (72 to 78 atoms): 40 to 106 s each on 16 vCPUs (Intel Xeon).", "rev-vdW-DF2 force constants of an adsorbate by finite differences in the DFT code (78 atoms): 347 s on 16 vCPUs (AMD EPYC)."]}